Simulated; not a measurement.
{"formula": "Ba2GaMoO6", "space_group": "I4/mmm", "property": "relaxed structure and formation energy", "method": {"name": "r²SCAN+U (U = 2.7 eV on Mo)", "program": "dft", "known_error": "On oxides and halides with a U in our tests, it missed measured formation enthalpies by 0.03 eV per atom and volumes by 1% on average. Its competing phases and elements may have used any of our builds. Put on one zero, their energies agreed within 0.13 meV per atom in nine of ten, but about one magnetic run in fifty ended in another state."}, "notes": ["The hull is built from a list of measured and predicted phases of these elements, in the same method. Most of those were relaxed by a learned potential and then loosely by DFT, which in a few left the potential's cell as it was.", "The energies of the metals with a U, and of O₂, F₂ and Cl₂, each have a shift that is fitted to measured formation enthalpies.", "A label such as O1 counts that element's sites, in the structure's order.", "The formation energy is relative to bcc Ba, α-Ga, Mo's fitted energy and O₂'s fitted energy.", "Our list of phases has no other structure of this formula, so none was compared.", "Its gap is called direct or indirect in the zone of the magnetic cell, which is twice as large as the crystal's primitive cell and folds its bands.", "The gap in r²SCAN+U may be too narrow, but a U on Mo or W can also open a gap in a crystal that is really a metal.", "r²SCAN+U can choose the wrong magnetic order, or give one to a crystal that really has none.", "A U can give moments to a compound with one d electron that really has none, as it does the metal SrVO₃, and VO₂, whose ions really pair."], "caution": "Some of these results are doubtful; see the notes after them.", "structure": {"cell": {"a": 5.707, "c": 7.96}, "sites": [["Ba", "4d", 0, 0.5, 0.25], ["Ga", "2a", 0, 0, 0], ["Mo", "2b", 0, 0, 0.5], ["O", "4e", 0, 0, 0.2602], ["O", "8h", 0.248, 0.248, 0]], "relaxed_in": "r²SCAN+U (U = 2.7 eV on Mo)", "before_relaxation": {"source": "a calculated one from the Alexandria database", "space_group": "I4/mmm", "cell": {"a": 5.787, "c": 8.093}, "sites": [["Ba", "4d", 0, 0.5, 0.25], ["Ga", "2a", 0, 0, 0], ["Mo", "2b", 0, 0, 0.5], ["O", "4e", 0, 0, 0.2594], ["O", "8h", 0.2479, 0.2479, 0]]}}, "values": {"formation_energy_eV_per_atom": -2.617, "energy_above_hull_meV_per_atom": 42, "band_gap_eV": 1.02, "gap_is_direct": true, "least_direct_gap_eV": 1.02, "density_g_per_cm3": 6.87, "volume_Å3_per_atom": 12.97, "magnetic_order": "antiferromagnetic", "kind_of_order_is_decided_in_this_method": true, "net_moment_μB_per_formula_unit": 0.0, "dimensions_of_bonding": 3, "is_polar": false, "nearest_neighbours_Å": {"Mo–O": 1.91, "Ga–O": 2.0, "Ba–O": 2.83}, "neighbours": {"Ba": "12 O (8 at 2.83 and 4 at 2.85 Å) [BaO₁₂ cuboctahedron]", "Ga": "6 O (4 at 2.00 and 2 at 2.07 Å) [GaO₆ octahedron]", "Mo": "6 O (2 at 1.91 and 4 at 2.03 Å) [MoO₆ octahedron]", "O1": "1 Mo at 1.91 Å, 1 Ga at 2.07 Å (Mo–O–Ga 180°) and 4 Ba at 2.85 Å", "O2": "1 Ga at 2.00 Å, 1 Mo at 2.03 Å (Ga–O–Mo 180°) and 4 Ba at 2.83 Å"}, "shortest_distances_of_other_pairs_Å": {"Ba–Ga": 3.48, "Ba–Mo": 3.48, "Ba–Ba": 3.98, "Ga–Mo": 3.98}, "lowest_mixture_of_other_formulas": [{"formula": "Ba3Ga4O9", "space_group": "P-1", "share_of_atoms": 0.4, "formation_energy_eV_per_atom": -2.611, "structure_is_from": "the Materials Project"}, {"formula": "BaMoO3", "space_group": "P4/mmm", "share_of_atoms": 0.25, "formation_energy_eV_per_atom": -2.641, "structure_is_by_analogy": true}, {"formula": "Ba2MoO5", "space_group": "Pna2_1", "share_of_atoms": 0.2, "formation_energy_eV_per_atom": -2.771, "structure_is_by_analogy": true}, {"formula": "BaMoO4", "space_group": "I4_1/a", "share_of_atoms": 0.15, "formation_energy_eV_per_atom": -2.666, "structure_is_from": "the Materials Project"}], "energy_above_that_mixture_meV_per_atom": 42}, "notes_on_the_results": {"notes": ["DFT reaches this structure both by itself and after a learned potential has taken the relaxation's first steps. No distortion of lower symmetry was looked for, except any that an order of spins or orbitals brings, so the crystal may be unstable against one.", "Through its 12 O, Ba shares faces with 6 Ba, 4 Ga and 4 Mo, and corners with 12 Ba. Through its 6 O, Ga shares faces with 8 Ba, and corners with 6 Mo. Through its 6 O, Mo shares faces with 8 Ba, and corners with 6 Ga.", "Occupations of the d shells' natural orbitals, out of 1 for each spin, with U = 2.7 eV on Mo: Mo, majority 0.98, 0.40, 0.36 × 3 and minority 0.38, 0.36, 0.31 × 2, 0.26.", "The electrons with a U may settle in several states, and this is the lowest that a search found in this cell."]}, "run_times": {"relaxation_and_ground_state": ["The learned potential PET-MAD, first guess at the structure, which DFT may not use (10 atoms): 11 s on 4 vCPUs (Intel Xeon).", "r²SCAN+U single point, 14 runs: from 7 s (10 atoms, 5×5×5 k-mesh, light settings) to 25 s (10 atoms, 8×8×8 k-mesh, spin-polarised) on 4 vCPUs (AMD EPYC), summing to 3.1 min.", "r²SCAN+U single point (20 atoms, 108 k-points, spin-polarised, light settings): 10 s on 16 vCPUs (AMD EPYC).", "r²SCAN+U search for the lowest filling of the orbitals, 3 runs (spin-polarised, light settings): from 12 s (20 atoms, 16 k-points) to 49 s (10 atoms, 3×3×3 k-mesh) on 4 vCPUs (AMD EPYC), summing to 1.8 min.", "r²SCAN+U relaxation, 2 runs (10 atoms, spin-polarised): 21 s (75 k-points, 7 steps) and 28 s (5×5×5 k-mesh, 9 steps) on 4 vCPUs (AMD EPYC).", "r²SCAN+U relaxation, 3 runs (spin-polarised): from 10 s (10 atoms, 7×7×7 k-mesh, 2 steps) to 18 s (20 atoms, 192 k-points, 5 steps) on 16 vCPUs (AMD EPYC), summing to 39 s.", "r²SCAN+U single point with band energies, 2 runs (20 atoms, 192 k-points, spin-polarised): 18 s (bands at 16 k-points) and 22 s (bands at 58 k-points) on 16 vCPUs (AMD EPYC).", "Together these used 47 vCPU-minutes."]}}